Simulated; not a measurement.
{"material": "amorphous Nb₇₉Ti₂₁ oxide", "family": "optical oxide films and glasses", "design": {"base": "Nb", "second": "Ti", "second_percent": 21, "third": null, "third_percent": 0, "fourth": null, "fourth_percent": 0}, "nominal_atomic_percent": {"Nb": 23.27, "O": 70.54, "Ti": 6.19}, "method": "One cell of this glass, which learned potentials quenched from the melt and DFT then relaxed. One cell's values scatter about the glass's. Springs kept the hot anions from pairing. So fast a quench leaves more disorder than a real glass has, and the composition may really crystallise or unmix. VASP then calculated the cells in r²SCAN+rVV10 at one k-point, without spin. A cell counts as relaxed if no force is over 0.15 eV/Å. A learned potential proposes how the ions follow a strain or a field, and directions in which it slides are pinned. That can leave one cell's modulus a fifth too high. The moduli are Voigt's averages, an upper bound. Neighbours are counted within 1.32 times the cation's usual distance to its three nearest anions, and their means are over the cations. The mean bond length averages each kind of bond's median. The formation energy is from the elements' crystals and molecules, whose runs had their own cutoff and k-meshes, with no correction. The electrons' responses are plain r²SCAN's. The spectrum is of independent electrons on a finer mesh, with the empty bands raised by HSE06's shift. Tauc's line is fitted where α is 30,000 to 200,000 per cm, and no gap is given where it ends well below the cells' lowest transitions. The index is at 633 nm, from ε∞ in a finite field, with that spectrum's dispersion.", "check_against_measurements": {"summary": "Against measurements on dense films and bulk glasses of oxides and oxynitrides, this method's mean error, and its root-mean-square error in a change, were: density 1% low and 5% (45 cases); Young's modulus 18% low and 21% (29 cases); index 1% high and 3% (34 cases); dielectric constant κ 3% low and 37% (76 cases); Tauc gap 13% low and 23% (31 cases, and 1 with no value). Over amorphous materials of all sorts, they were 1% high and 2% for 50 bond lengths, and 1% high and 13% for 53 coordination numbers. No formation energy or thermal conductivity was compared.", "properties": {"density": {"bar": "met", "least_change_taken_as_resolved": "12%"}, "Young's modulus": {"bar": "missed, with an error in a change of 21% (23% among films), against a bar of 11% and 64% for predicting no change", "least_change_taken_as_resolved": "26%"}, "refractive index": {"bar": "missed, with an error in a change of 4.1% among films, against a bar of 3.5% and 19% for predicting no change", "least_change_taken_as_resolved": "7%"}, "dielectric constant κ": {"bar": "missed, with an error in a change of 37% (45% among films), against a bar of 15% and 90% for predicting no change", "least_change_taken_as_resolved": "57%"}, "Tauc gap": {"bar": "missed, with an error in a change of 23%, against a bar of 9% and 39% for predicting no change", "least_change_taken_as_resolved": "26%"}, "mean bond length": {"bar": "missed, with an error in a change of 2.7% among films, against a bar of 2% and 22% for predicting no change", "least_change_taken_as_resolved": "4%"}, "mean coordination number": {"bar": "missed, with an error in a change of 13% (15% among films), against a bar of 10% and 69% for predicting no change", "least_change_taken_as_resolved": "17%"}}}, "atoms_in_the_cell": {"Nb": 24, "O": 72, "Ti": 6}, "density_g_per_cm3": 4.098, "youngs_modulus_gpa": 58.778, "mean_coordination": 5.467, "mean_bond_length_angstrom": 1.935, "formation_energy_ev_per_atom": -2.908, "static_dielectric_constant": 28.937, "refractive_index": 2.175, "tauc_gap_ev": 4.119, "bulk_modulus_gpa": 41.414, "shear_modulus_gpa": 23.261, "electronic_dielectric_constant": 4.47, "hse06_gap_between_levels_at_gamma_ev": 4.079, "failures": [], "structure_from_the_learned_potential": {"cubic_cell_side_angstrom": 11.408, "positions_angstrom": {"Nb": [[2.656, 2.039, 8.19], [6.114, 2.233, 11.249], [2.065, 6.593, 9.345], [11.119, 8.696, 3.011], [3.845, 6.329, 0.854], [1.048, 5.693, 5.89], [9.032, 1.366, 0.407], [3.001, 8.001, 3.835], [6.479, 8.834, 9.029], [9.766, 5.258, 2.363], [8.76, 4.417, 9.531], [9.485, 9.299, 11.327], [7.055, 0.885, 8.059], [0.381, 10.019, 5.804], [7.407, 6.91, 11.363], [7.171, 6.119, 6.521], [3.239, 3.541, 1.666], [0.158, 9.924, 9.047], [5.25, 4.526, 8.693], [3.612, 10.811, 5.09], [0.427, 3.35, 10.807], [5.446, 2.157, 5.741], [6.764, 4.994, 3.393], [10.43, 0.959, 3.885]], "O": [[6.16, 1.005, 9.872], [10.931, 6.276, 6.753], [2.005, 0.465, 5.094], [9.238, 7.46, 0.291], [3.09, 2.769, 3.436], [3.904, 7.315, 5.405], [7.891, 6.087, 2.15], [9.027, 1.905, 4.68], [1.265, 5.096, 10.057], [4.883, 9.493, 9.452], [7.408, 4.726, 8.188], [6.13, 3.474, 4.688], [11.228, 9.84, 10.998], [3.905, 4.666, 0.082], [1.05, 1.884, 7.232], [8.728, 11.135, 11.11], [5.341, 5.337, 6.878], [8.122, 5.134, 11.124], [10.927, 0.223, 8.798], [7.401, 8.909, 10.807], [1.593, 2.35, 9.776], [10.637, 4.779, 4.058], [3.119, 8.158, 8.116], [5.667, 6.916, 0.637], [8.31, 4.881, 5.745], [1.485, 10.373, 7.463], [1.646, 3.046, 0.945], [2.707, 5.286, 2.107], [2.762, 7.254, 11.03], [1.509, 8.606, 2.591], [4.2, 10.322, 6.72], [3.546, 0.556, 8.652], [9.654, 6.036, 9.153], [6.009, 3.88, 10.296], [8.292, 2.629, 10.528], [10.798, 1.86, 11.357], [8.428, 7.371, 7.135], [9.844, 9.483, 1.839], [9.695, 0.994, 2.187], [5.38, 4.624, 2.332], [2.029, 9.336, 5.183], [4.215, 6.051, 9.042], [10.588, 4.435, 0.969], [4.753, 0.824, 4.548], [1.992, 9.985, 9.807], [9.744, 8.841, 9.348], [5.888, 2.578, 7.644], [0.354, 2.184, 3.932], [8.43, 3.956, 3.203], [5.878, 7.817, 7.373], [6.811, 6.882, 9.575], [4.06, 7.315, 2.548], [10.838, 9.133, 7.239], [7.257, 1.738, 1.231], [10.471, 3.56, 9.42], [1.491, 3.943, 5.517], [1.558, 6.713, 4.473], [10.59, 6.936, 2.553], [10.847, 8.541, 4.863], [6.694, 0.749, 6.218], [3.671, 3.567, 8.677], [4.498, 2.225, 0.753], [11.321, 10.654, 3.822], [6.542, 6.391, 4.72], [0.612, 7.647, 9.014], [10.654, 0.307, 5.996], [4.068, 9.618, 3.731], [8.73, 1.513, 8.034], [7.28, 10.387, 8.284], [3.541, 2.366, 6.293], [10.297, 3.178, 6.587], [2.275, 5.949, 7.318]], "Ti": [[3.172, 10.025, 8.496], [9.499, 3.679, 5.042], [2.072, 2.347, 4.847], [10.619, 1.531, 7.379], [10.069, 7.411, 8.026], [4.188, 7.028, 7.135]]}}, "structure_relaxed_by_dft": {"cubic_cell_side_angstrom": 11.413, "positions_angstrom": {"Nb": [[2.653, 1.993, 8.203], [6.13, 2.265, 11.245], [2.009, 6.536, 9.213], [11.129, 8.764, 3.008], [3.837, 6.402, 0.754], [0.861, 5.666, 5.707], [9.032, 1.37, 0.469], [2.996, 8.043, 3.806], [6.511, 8.758, 8.934], [9.824, 5.293, 2.412], [8.733, 4.369, 9.526], [9.466, 9.312, 11.318], [7.081, 0.849, 8.1], [0.369, 10.003, 5.824], [7.418, 6.896, 11.348], [7.155, 6.12, 6.541], [3.313, 3.599, 1.686], [0.158, 9.911, 9.061], [5.252, 4.48, 8.655], [3.617, 10.836, 5.078], [0.459, 3.355, 10.844], [5.467, 2.147, 5.757], [6.824, 4.935, 3.424], [10.399, 0.986, 3.962]], "O": [[6.163, 1.012, 9.878], [10.894, 6.355, 6.76], [2.008, 0.472, 5.057], [9.234, 7.471, 0.331], [3.086, 2.816, 3.451], [3.889, 7.26, 5.323], [7.938, 6.013, 2.157], [9.031, 1.929, 4.814], [1.25, 5.064, 10.035], [4.935, 9.433, 9.388], [7.386, 4.749, 8.139], [6.257, 3.448, 4.74], [11.209, 9.906, 11.008], [3.992, 4.703, 0.084], [1.071, 1.85, 7.177], [8.69, 11.146, 11.17], [5.317, 5.296, 6.834], [8.166, 5.126, 11.123], [10.949, 0.232, 8.811], [7.42, 8.86, 10.75], [1.531, 2.311, 9.756], [10.75, 4.898, 4.244], [3.122, 8.134, 8.069], [5.7, 6.894, 0.666], [8.397, 4.959, 5.779], [1.484, 10.336, 7.466], [1.722, 3.096, 0.919], [2.725, 5.341, 2.048], [2.781, 7.248, 10.876], [1.497, 8.673, 2.561], [4.174, 10.343, 6.717], [3.525, 0.504, 8.682], [9.58, 6.037, 9.133], [6.068, 3.907, 10.264], [8.304, 2.602, 10.535], [10.782, 1.908, 0.019], [8.335, 7.439, 7.209], [9.856, 9.513, 1.832], [9.66, 1.009, 2.26], [5.412, 4.536, 2.404], [2.04, 9.353, 5.159], [4.133, 5.976, 8.945], [10.659, 4.476, 1.032], [4.77, 0.845, 4.536], [1.987, 9.927, 9.804], [9.75, 8.854, 9.381], [5.889, 2.59, 7.657], [0.294, 2.237, 4.018], [8.588, 3.966, 3.292], [5.815, 7.761, 7.322], [6.745, 6.83, 9.576], [3.98, 7.407, 2.429], [10.776, 9.182, 7.255], [7.261, 1.825, 1.258], [10.458, 3.604, 9.486], [1.562, 3.955, 5.568], [1.558, 6.725, 4.421], [10.598, 6.976, 2.606], [10.892, 8.524, 4.881], [6.662, 0.72, 6.265], [3.686, 3.479, 8.737], [4.524, 2.263, 0.744], [11.287, 10.671, 3.861], [6.552, 6.344, 4.708], [0.57, 7.655, 8.984], [10.658, 0.295, 6.034], [4.119, 9.616, 3.757], [8.737, 1.545, 8.036], [7.326, 10.372, 8.277], [3.555, 2.332, 6.318], [10.341, 3.239, 6.696], [2.148, 5.988, 7.218]], "Ti": [[3.176, 9.973, 8.491], [9.567, 3.711, 5.147], [2.085, 2.363, 4.873], [10.658, 1.518, 7.418], [10.044, 7.411, 8.034], [4.11, 6.943, 7.061]]}}, "run_times": ["melt and quench on the learned potential PET-MAD-S 1.6 (with VASP's single points, to correct its pressure), 6 runs (98 to 102 atoms): 8,250 to 10,316 s each on 4 vCPUs (AMD EPYC, Intel Xeon).", "r²SCAN+rVV10 relaxation in VASP, 6 runs (98 to 102 atoms): 716 to 2,489 s each on 16 vCPUs (AMD EPYC, Intel Xeon).", "r²SCAN response to a field in VASP, 4 runs (98 to 102 atoms): 3,733 to 5,244 s each on 16 vCPUs (AMD EPYC).", "r²SCAN response to a field in VASP (again, by damped steps, as the Born charges had missed their sum rule), 2 runs (102 atoms): 3,082 to 5,556 s each on 16 vCPUs (AMD EPYC, Intel Xeon).", "r²SCAN+rVV10 force constants in VASP, 4 runs (98 to 102 atoms): 794 to 1,407 s each on 16 vCPUs (AMD EPYC).", "r²SCAN+rVV10 elastic constants in VASP, 6 runs (98 to 102 atoms): 1,064 to 1,826 s each on 16 vCPUs (AMD EPYC, Intel Xeon).", "HSE06 levels in VASP, 4 runs (98 to 102 atoms): 271 to 445 s each on 16 vCPUs (AMD EPYC, Intel Xeon).", "r²SCAN optical spectrum in VASP, 4 runs (98 to 102 atoms): 836 to 1,315 s each on 16 vCPUs (AMD EPYC)."]}